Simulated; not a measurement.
{"material": "amorphous LaAlO₃", "defect": "interstitial O", "method": "These results are calculated by density functional theory, in the hybrid HSE06 unless a key names another functional. The film is modelled by 6 periodic cells, with no surface, which were chosen from 8 for a low energy and a wide gap. First the learned potential PET-MAD-S 1.6 quenched them from the melt at about 60 K/ps, with springs to keep hot anions from pairing. r²SCAN then aged each by keeping whichever of over 100 local disturbances lowered it, and r²SCAN+rVV10 relaxed it to zero stress. Plain r²SCAN then relaxed its atoms once more. Each site is a random hollow of a cell. The film only relaxes about the defect, and isn't melted or annealed with it. The search can move the defect by a bond or more, and to another place at each charge. Our plane-wave PAW DFT code relaxed each charge at fixed volume and spin, first in r²SCAN (500 eV) from distorted starts and from the neighbouring charges' structures, and then in HSE06 (450 eV) from the best of those, at the k-point (¼, ¼, ¼), with Γ too for the band edges. Spin–orbit coupling and zero-point motion are left out. Charged cells have Kumagai and Oba's correction, and vertical levels that of Gake et al., both in our own code, with the film's dielectric constants from perturbation theory in r²SCAN, at Γ in one to three of its cells.", "known_error": "In our tests, mostly on vacancies, H and main-group guests in oxides and nitrides, a site's thermodynamic level in HSE06 moved by 0.05 eV in VASP at the same structures (root mean square), by 0.2 in a cell four times as large, and by 0.2 with 60% more starts, which moved a mean of six sites by 0.1. Most hardly moved, and a few by 1 eV or more. Those starts moved HSE06's vertical levels by 0.4 eV, and formation energies in both HSE06 and r²SCAN by 0.2, apart from two sites in Si₃N₄. Where we compared them, HSE06's gaps of such cells lay from about 1.5 eV under measured ones (SiO₂ and AlN) to about 1 over (Nb₂O₅), so whether a level near an edge is in a real film's gap isn't settled.", "check_against_measurements": "In HSE06, eleven vertical levels in amorphous oxides were 0.9 eV from measured absorption, photoemission and detrapping energies (root mean square), which misses our bar of 0.6, though an absorption also has the attraction that these leave out. The error in a change was 1.2 eV, against 2.1 for predicting none. HSE06's thermodynamic levels in two silicate glasses failed against redox potentials in melts: under 80% of pairs were in order, and changes were worse than predicting none. A melt compensates each charge and these cells don't, and the errors follow the defect's charge, by about 1 eV for each unit.", "definitions": "A level is the Fermi level at which two relaxed charges are equal in energy, whatever barrier lies between them. A vertical level keeps the atoms of its first charge, and has no attraction between electron and hole. Each method's edges are its own highest filled and lowest empty levels of the same cell with nothing added. They can be tail states, and they and the film's own traps can lie on the miscoordinated atoms that a fast quench leaves. U is the level at which a charge gains an electron less that at which it loses one. It is given only at sites where every carrier is on or beside the defect, so its mean needn't be the difference of the mean levels. A carrier counts as spread if under about half of it lies in a sphere of 15 atoms' volume. So small a cell can't hold a shallow, hydrogen-like state. A state with no unpaired electron is spin-restricted. Each method has its own state of each charge, which is the lowest that it found, except that one with a spread carrier has to be 0.7 eV lower to count, and one with a carrier trapped elsewhere 0.5 eV. Charges that weren't tried can be lower, as the film itself can trap further carriers. A bond is any contact within 0.45 Å of the covalent radii's sum that no third atom bridges at over 80°. Formation energies have the Fermi level at the method's own valence edge, and exchange atoms with O₂ molecules. They leave out what the glass itself gained, where undoing the defect shows a gain.", "charges_tried": ["+1", "0", "−1", "−2"], "sites": 6, "levels": [{"charges": "+1/0", "above_valence_edge_in_hse06_ev": {"mean": 0.97, "standard_deviation": 0.16, "sites": 6}, "below_conduction_edge_in_hse06_ev": {"mean": 4.3, "standard_deviation": 0.17, "sites": 6}, "above_valence_edge_by_site_in_hse06_ev": [1.04, 0.84, 1.19, 0.9, 0.75, 1.09], "above_valence_edge_in_r2scan_ev": {"mean": 0.22, "standard_deviation": 0.17, "sites": 6}}, {"charges": "0/−1", "above_valence_edge_in_hse06_ev": {"mean": 2.38, "standard_deviation": 0.31, "sites": 6}, "below_conduction_edge_in_hse06_ev": {"mean": 2.88, "standard_deviation": 0.25, "sites": 6}, "above_valence_edge_by_site_in_hse06_ev": [2.3, 2.32, 2.7, 2.83, 2.04, 2.12], "above_valence_edge_in_r2scan_ev": {"mean": 1.39, "standard_deviation": 0.35, "sites": 6}}, {"charges": "−1/−2", "above_valence_edge_in_hse06_ev": {"mean": 1.56, "standard_deviation": 0.27, "sites": 6}, "below_conduction_edge_in_hse06_ev": {"mean": 3.7, "standard_deviation": 0.26, "sites": 6}, "above_valence_edge_by_site_in_hse06_ev": [1.31, 1.21, 1.6, 1.9, 1.79, 1.56], "above_valence_edge_in_r2scan_ev": {"mean": 0.81, "standard_deviation": 0.21, "sites": 6}}, {"charges": "0/−2", "above_valence_edge_in_hse06_ev": {"mean": 1.97, "standard_deviation": 0.23, "sites": 6}, "below_conduction_edge_in_hse06_ev": {"mean": 3.29, "standard_deviation": 0.18, "sites": 6}, "above_valence_edge_by_site_in_hse06_ev": [1.8, 1.77, 2.15, 2.36, 1.91, 1.84], "above_valence_edge_in_r2scan_ev": {"mean": 1.1, "standard_deviation": 0.24, "sites": 6}}], "vertical_levels": [{"from_charge": "+1", "to_charge": "0", "above_valence_edge_in_hse06_ev": {"mean": 2.9, "standard_deviation": 0.26, "sites": 6}, "below_conduction_edge_in_hse06_ev": {"mean": 2.36, "standard_deviation": 0.24, "sites": 6}, "above_valence_edge_by_site_in_hse06_ev": [2.9, 2.46, 3.17, 3.14, 2.83, 2.93]}, {"from_charge": "0", "to_charge": "+1", "above_valence_edge_in_hse06_ev": {"mean": -0.36, "sites": 1}, "below_conduction_edge_in_hse06_ev": {"mean": 5.66, "sites": 1}, "above_valence_edge_by_site_in_hse06_ev": [null, -0.36, null, null, null, null], "notes_on_hse06": ["At 5 of the 6 sites there is no value, as a carrier lay away from the defect, the orbital nearest the gap wasn't the defect's, the changed state wasn't found on it, or a calculation failed. The mean leaves such sites out.", "At 1 of the 6 sites it lies within the valence band."]}, {"from_charge": "−1", "to_charge": "0", "above_valence_edge_in_hse06_ev": {"mean": -0.04, "sites": 1}, "below_conduction_edge_in_hse06_ev": {"mean": 5.36, "sites": 1}, "above_valence_edge_by_site_in_hse06_ev": [null, null, -0.04, null, null, null], "notes_on_hse06": ["At 5 of the 6 sites there is no value, as a carrier lay away from the defect, the orbital nearest the gap wasn't the defect's, the changed state wasn't found on it, or a calculation failed. The mean leaves such sites out.", "At 1 of the 6 sites it lies within the valence band."]}, {"from_charge": "−1", "to_charge": "−2", "above_valence_edge_in_hse06_ev": {"mean": 3.71, "standard_deviation": 0.48, "sites": 6}, "below_conduction_edge_in_hse06_ev": {"mean": 1.56, "standard_deviation": 0.43, "sites": 6}, "above_valence_edge_by_site_in_hse06_ev": [3.06, 3.52, 4.33, 4.2, 3.7, 3.43]}, {"from_charge": "−2", "to_charge": "−1", "above_valence_edge_in_hse06_ev": {"mean": 0.06, "standard_deviation": 0.06, "sites": 5}, "below_conduction_edge_in_hse06_ev": {"mean": 5.18, "standard_deviation": 0.11, "sites": 5}, "above_valence_edge_by_site_in_hse06_ev": [0.06, 0.05, -0.02, null, 0.11, 0.12], "notes_on_hse06": ["At 1 of the 6 sites it lies within the valence band.", "At 1 of the 6 sites there is no value, as a carrier lay away from the defect, the orbital nearest the gap wasn't the defect's, the changed state wasn't found on it, or a calculation failed. The mean leaves such sites out."]}], "u_by_charge_in_hse06_ev": {"0": {"mean": 1.42, "standard_deviation": 0.31, "sites": 6}, "−1": {"mean": -0.82, "standard_deviation": 0.34, "sites": 6}}, "states_in_hse06": [{"charge": "+1", "sites_by_where_its_carriers_lie": {"on or beside the defect": 6}, "sites_where_it_is_the_lowest_of_the_charges_tried_somewhere_in_the_gap": 6, "sites_by_unpaired_electrons": {"1": 6}, "sites_by_element_with_most_spin": {"O": 6}, "sites_with_a_new_bond_between_anions": {"O–O": 6}, "formation_energy_in_hse06_ev": {"mean": -0.65, "standard_deviation": 0.29, "sites": 6}, "formation_energy_in_r2scan_ev": {"mean": -0.03, "standard_deviation": 0.33, "sites": 6}}, {"charge": "0", "sites_by_where_its_carriers_lie": {"on or beside the defect": 6}, "sites_where_it_is_the_lowest_of_the_charges_tried_somewhere_in_the_gap": 6, "sites_by_unpaired_electrons": {"0": 6}, "sites_with_a_new_bond_between_anions": {"O–O": 6}, "formation_energy_in_hse06_ev": {"mean": 0.32, "standard_deviation": 0.16, "sites": 6}, "formation_energy_in_r2scan_ev": {"mean": 0.19, "standard_deviation": 0.19, "sites": 6}}, {"charge": "−1", "sites_by_where_its_carriers_lie": {"on or beside the defect": 6}, "sites_where_it_is_the_lowest_of_the_charges_tried_somewhere_in_the_gap": 0, "sites_by_unpaired_electrons": {"1": 6}, "sites_by_element_with_most_spin": {"O": 6}, "formation_energy_in_hse06_ev": {"mean": 2.7, "standard_deviation": 0.22, "sites": 6}, "formation_energy_in_r2scan_ev": {"mean": 1.58, "standard_deviation": 0.24, "sites": 6}}, {"charge": "−2", "sites_where_it_is_the_lowest_of_the_charges_tried_somewhere_in_the_gap": 6, "sites_by_unpaired_electrons": {"0": 6}, "formation_energy_in_hse06_ev": {"mean": 4.26, "standard_deviation": 0.39, "sites": 6}, "formation_energy_in_r2scan_ev": {"mean": 2.39, "standard_deviation": 0.37, "sites": 6}}], "film": {"cells": 6, "atoms_in_a_cell": {"Al": 21, "La": 21, "O": 63}, "atoms_of_all_its_cells_by_number_of_bonds_in_r2scan": {"Al": {"4": 109, "5": 17}, "La": {"5": 3, "6": 33, "7": 62, "8": 23, "9": 5}, "O": {"3": 127, "4": 239, "5": 12}}, "density_in_r2scan_rvv10_g_per_cm3": 4.96, "static_dielectric_constant_in_r2scan": 16.1, "electronic_dielectric_constant_in_r2scan": 3.51, "gap_in_hse06_ev": 5.27, "gap_in_r2scan_ev": 4.18, "cells_found_to_trap_one_hole_stably_with_nothing_added_in_hse06": "6 of 6", "level_of_that_hole_above_valence_edge_in_hse06_ev": {"mean": 0.91, "standard_deviation": 0.12, "sites": 6}, "cells_found_to_trap_one_electron_stably_with_nothing_added_in_hse06": "6 of 6", "level_of_that_electron_above_valence_edge_in_hse06_ev": {"mean": 4.81, "standard_deviation": 0.15, "sites": 6}}, "run_times": ["a batch of r²SCAN relaxations in our DFT code, 192 runs (105 to 106 atoms): 17 to 1,377 s each on 16 vCPUs (AMD EPYC, Intel Xeon).", "a batch of r²SCAN single points in our DFT code, 6 runs (105 atoms): 11 to 14 s each on 16 vCPUs (AMD EPYC).", "a batch of HSE06 relaxations in our DFT code, 56 runs (2 to 106 atoms): 22 to 1,379 s each on 16 vCPUs (AMD EPYC).", "a batch of HSE06 single points in our DFT code, 12 runs (105 to 106 atoms): 31 to 967 s each on 16 vCPUs (AMD EPYC)."]}